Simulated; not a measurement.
{"formula": "Ba3Cr2NpO9", "space_group": "P-3m1", "property": "refractive index and optical absorption", "method": {"name": "r²SCAN+U by independent particles, moved to HSE06's gap, without excitons, local fields, phonons or spin–orbit coupling", "program": "dft", "known_error": "We have no test on magnets, and in our tests on 54 other crystals with direct gaps over 1.2 eV, it missed the refractive index measured below the gap by 3% on average."}, "notes": ["In a magnet one shift for all transitions is crude, and those within an ion's own shell, which colour many such crystals, are missing. With Np, spin–orbit coupling could lower the edge by anything from almost nothing to about 1.2 eV, and no value from this spectrum is corrected for that. If p, d or f levels of Np form a band edge, spin–orbit coupling mixes them, which can brighten a weak or forbidden transition, though not one that parity forbids. r²SCAN+U misplaces the f levels of Np, so the transitions from or to them are unreliable.", "Spin–orbit coupling, which is left out, splits a partly filled f shell, and may change the gap and this spectrum markedly.", "The onsets share the error of HSE06's gap. We have no test on such magnets, and in our tests on four magnetic dioxides of actinides HSE06 missed the measured gap by 0.3 eV on average.", "The remaining notes are on the crystal's structure and ground state.", "A partly filled 5f shell has several states in r²SCAN, and a calculation can end in one that is up to 0.1 eV per atom above the lowest, with another gap and another ranking of the magnetic orders.", "The ground state's moments on neptunium are the spins alone, without the orbital moments that spin–orbit coupling brings. The real moments on neptunium, and their order, may be quite different, or they may vanish.", "r²SCAN puts the filled 5f levels of neptunium too high and the empty ones too low, so the real gap may be much wider than r²SCAN's, as it was by 1.5 to 2 eV in our tests of three dioxides.", "With spin–orbit coupling a gap in r²SCAN+U is usually too narrow, so it needn't be nearer the real one than the gap without.", "r²SCAN+U can choose the wrong magnetic order, or give one to a crystal that really has none."], "structure": {"cell": {"a": 5.751, "c": 7.118}, "sites": [["Ba", "1a", 0, 0, 0], ["Ba", "2d", "1/3", "2/3", 0.3096], ["Cr", "2d", "1/3", "2/3", 0.8477], ["Np", "1b", 0, 0, 0.5], ["O", "3e", 0.5, 0, 0], ["O", "6i", 0.1683, 0.8317, 0.6697]], "relaxed_in": "r²SCAN+U (U = 1 eV on Cr)", "starting_structure": "a calculated one from the Alexandria database"}, "values": {"refractive_index_at_long_wavelengths": 2.27, "electronic_permittivity": 5.16, "refractive_index_at_589_nm": 2.41, "refractive_index_at_589_nm_by_polarisation": {"across c": 2.38, "along c": 2.45}, "birefringence_at_long_wavelengths": 0.042, "birefringence_at_589_nm": 0.067, "abbe_number": null, "onset_of_direct_absorption_at_1_per_μm_eV": 2.79, "onset_above_band_gap_eV": 0.06, "onset_of_direct_absorption_at_10_per_μm_eV": 2.89, "direct_absorption_at_589_nm_per_μm": 0, "efficiency_of_an_ideal_solar_cell_0.5_μm_thick_by_direct_absorption_percent": 7.3}, "ground_state": {"method": "r²SCAN+U", "program": "dft", "energy_above_hull_meV_per_atom": 0, "magnetic_order": "antiferromagnetic"}, "notes_on_the_results": {"notes": ["Every transition is moved up by 1.16 eV, which makes the least direct gap 2.73 eV, as in HSE06. That is also its band gap.", "The transition across r²SCAN+U's least direct gap is forbidden or nearly so: its Kane energy 2|p|²/m is under 0.01 eV. The first transition at that point whose mean Kane energy is 1 eV or more lies 3.03 eV higher.", "The polarisations' onsets lie close together: their spread, from where one reaches 1 per μm to where all do, is 0.02 eV.", "Up to 10 eV, the mean ε₂, smoothed by 0.1 eV, has 7 peaks, of which the lowest in energy and the most prominent are 2.1 at 3.0 eV, 3.3 at 4.8 eV, 4.8 at 7.2 eV and 4.5 at 8.0 eV.", "The mean index rises by 0.1629 from 656 to 486 nm, for an Abbe number of 8.6, which doesn't count, since the crystal absorbs at or near those wavelengths.", "Sunlight (AM1.5G) offers 3.7 mA/cm² above the band gap of 2.73 eV, of which a film 500 nm thick on a mirror, with no reflection at its front, absorbs 3.3. With only the radiative loss of a perfect absorber with that gap, a film's efficiency would be 7.3%."]}, "run_times": {"this_property": ["HSE06 single point with band energies (30 atoms, 36 k-points, bands at 3 k-points, spin-polarised): 4.9 min on 16 vCPUs (AMD EPYC).", "HSE06 single point with band energies (30 atoms, 36 k-points, bands at 3 k-points, spin-polarised): 6.5 min on 32 vCPUs (Intel Xeon).", "PBEsol+U single point, 2 runs (30 atoms, 9 k-points, spin-polarised): 17 to 21 s each on 4 vCPUs (Intel Xeon).", "PBEsol+U search for the lowest filling of the orbitals (30 atoms, 9 k-points, spin-polarised, light settings): 56 s on 4 vCPUs (Intel Xeon).", "r²SCAN+U single point with independent-particle optics, 2 runs (30 atoms, 144 k-points, spin-polarised): 68 s (1 k-point for the optics, 117 empty bands) and 26 min (162 empty bands, k·p interpolation between the k-points) on 16 vCPUs (Intel Xeon).", "Together these used 12 vCPU-hours."]}}